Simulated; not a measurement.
{"material": "amorphous As₃₃Ag₁₇S₅₀", "nominal_atomic_percent": {"Ag": 17.0, "As": 33.0, "S": 50.0}, "how_its_cells_were_made": "The learned potential PET-MAD-S 1.6 cooled 6 melts of about 100 atoms (starting temperature 1100 to 1300 K) at 12 to 15 K/ps, under 1 GPa and with its pressure corrected to DFT's, to 45% of their starting temperature, and then to 300 K in a few ps. VASP, in r²SCAN+rVV10 without spin, then relaxed each glass's atoms and volume at 0 K. The melts were cooled under a load, which was chosen to bring six trial glasses near their measured densities. So fast a quench leaves more disorder than a real glass has, and the composition may really crystallise or unmix.", "cell": "Number 2 of 6. One cell's values scatter about the glass's.", "atoms_in_the_cell": {"Ag": 17, "As": 33, "S": 50}, "structure": {"method": "A learned potential's quench, last relaxed in r²SCAN+rVV10 by our DFT code.", "cubic_cell_side_angstrom": 13.18, "positions_angstrom": {"Ag": [[9.8, 11.82, 13.03], [8.33, 2.36, 12.33], [6.45, 10.69, 10.84], [0.07, 4.35, 9.38], [10.79, 1.68, 9.6], [12.98, 4.92, 12.28], [4.22, 4.49, 1.28], [2.21, 12.88, 7.18], [2.68, 3.2, 4.8], [8.72, 12.49, 2.9], [6.91, 5.92, 4.83], [9.27, 7.78, 5.43], [3.41, 10.77, 5.23], [13.15, 3.37, 5.73], [4.09, 10.86, 8.45], [5.18, 7.87, 12.18], [3.97, 11.99, 12.2]], "As": [[6.91, 10.23, 4.88], [9.84, 8.45, 11.82], [3.95, 6.47, 6.71], [11.84, 10.91, 6.83], [5.61, 0.96, 10.01], [0.67, 9.52, 3.03], [1.03, 0.27, 3.71], [10.97, 3.79, 1.75], [2.69, 1.2, 12.68], [7.54, 6.72, 1.3], [9.15, 11.6, 9.38], [11.95, 6.5, 9.88], [0.71, 11.76, 9.83], [4.87, 4.71, 10.5], [7.67, 5.74, 11.06], [8.45, 3.51, 6.06], [2.66, 4.8, 9.14], [5.0, 12.18, 3.03], [6.97, 8.32, 8.29], [10.03, 4.72, 7.79], [0.93, 1.94, 9.93], [7.93, 3.37, 2.56], [4.83, 9.53, 0.95], [11.92, 1.11, 13.12], [1.18, 4.82, 2.2], [12.43, 7.49, 7.63], [3.24, 7.05, 3.51], [0.32, 9.22, 12.33], [10.73, 1.41, 4.12], [10.43, 9.55, 2.23], [7.83, 1.52, 8.95], [5.27, 1.17, 1.73], [5.98, 2.44, 3.78]], "S": [[10.89, 3.68, 4.06], [2.13, 6.89, 1.56], [12.6, 2.21, 1.8], [1.14, 11.28, 4.44], [6.4, 11.06, 1.58], [11.06, 9.18, 8.09], [3.05, 10.77, 1.06], [9.46, 13.16, 10.98], [12.29, 10.54, 10.99], [8.52, 1.51, 1.43], [2.71, 1.61, 8.76], [4.84, 4.38, 3.81], [1.1, 5.12, 4.39], [3.13, 1.99, 1.61], [1.8, 3.09, 11.77], [8.57, 7.17, 9.51], [8.79, 10.11, 5.96], [4.96, 8.39, 2.96], [11.02, 6.17, 6.27], [5.25, 2.72, 11.5], [5.25, 9.92, 6.49], [8.3, 9.73, 12.63], [3.96, 5.71, 12.24], [6.21, 6.28, 7.27], [8.71, 6.5, 3.16], [6.88, 4.54, 0.89], [9.28, 6.38, 12.82], [6.23, 12.92, 11.78], [3.52, 4.24, 7.12], [8.64, 3.91, 10.46], [12.3, 5.61, 1.52], [1.78, 8.4, 4.65], [11.51, 2.86, 11.82], [6.77, 12.54, 4.5], [2.61, 10.77, 10.42], [6.76, 2.75, 7.37], [0.75, 13.18, 12.89], [11.05, 12.45, 8.33], [11.83, 8.8, 3.83], [2.83, 0.75, 4.94], [0.56, 7.22, 11.14], [11.71, 3.18, 7.82], [2.88, 7.0, 8.63], [11.6, 8.53, 0.36], [9.32, 1.43, 5.9], [0.83, 10.81, 7.72], [10.93, 11.69, 2.06], [12.64, 0.83, 5.33], [7.52, 12.55, 8.13], [5.43, 8.74, 9.83]]}}, "density": {"method": "The volume that VASP's r²SCAN+rVV10 gave after the learned potential's quench.", "known_error": "It was about 4% under the measured density in 32 chalcogenide glasses and films.", "g_per_cm3": 4.29}, "thermal_conductivity": {"method": "Calculated by the harmonic theory of Allen and Feldman, in r²SCAN+rVV10 without spin, by our plane-wave PAW DFT code. That relaxed the cell's atoms again at its volume, to 0.003 eV/Å, and found its force constants by perturbation theory, at 420 eV and Γ. They were interpolated to 4×4×4 wavevectors. The long-ranged forces of the Born charges are left out in this cell, where the filled and empty levels at that k-point, which may be a defect's, lie within 0.5 eV, and the levels there are smeared by 0.05 eV. A mode's diffusivity sums its couplings to the others by the heat flux, and we gave that sum's delta function a Gaussian's standard deviation of 0.5 meV, which is four spacings of the lower half of the modes. The modes have Bose–Einstein statistics, and the structure is frozen at every temperature. Anharmonicity, the long free paths of sound waves, any electrons' heat and a film's interfaces are left out.", "known_error": "It usually reads low, and it failed its check on changes. For about 35 chalcogenide glasses and films at room temperature, it gave a median of about 0.75 of the measured value, and 0.6 to 1.15 for eight in ten. Most bulk selenides read about 0.7, as did Ge₂Sb₂Te₅, the best-measured film, while one laboratory's films and two Te-rich glasses mostly read high. It followed the changes among bulk Ge–Ga–Se glasses, but among like tellurides it did worse than assuming none. Other temperatures are unchecked, and many such glasses soften or crystallise below 600 K.", "at_300_k_w_per_m_k": 0.202, "along_x_y_and_z_at_300_k_w_per_m_k": [0.201, 0.211, 0.193], "by_temperature_w_per_m_k": {"100 K": 0.171, "150 K": 0.188, "200 K": 0.195, "250 K": 0.2, "300 K": 0.202, "400 K": 0.205, "500 K": 0.206, "600 K": 0.207}}, "run_times": ["r²SCAN+rVV10 relaxation, perturbation theory and Allen–Feldman sums in our DFT code (100 atoms): 815 s on 16 vCPUs (AMD EPYC)."]}